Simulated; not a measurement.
{"formula": "Sr2Fe(BO3)2", "space_group": "C2/m", "property": "altermagnetism and spin splitting", "method": {"name": "r²SCAN+U (U = 2.5 eV on Fe)", "program": "dft", "known_error": "Its classing of a given order agreed with a second analysis for all 137 antiferromagnets in our tests, so it is as sure as the calculated order and structure."}, "notes": ["These values belong to the calculated collinear order, which may well not be the real one, and another order would have others.", "The remaining notes are on the crystal's structure and ground state.", "In our tests on oxides, the gap in r²SCAN with a U missed measured ones by 0.5 eV on average, and was about as often too wide as too narrow.", "r²SCAN+U can choose the wrong magnetic order, or give one to a crystal that really has none."], "caution": "The crystal's structure or ground state is in some doubt; see the notes after the results.", "values": {"is_altermagnet": false, "largest_spin_moment_within_a_sphere_μB": 3.48}, "structure": {"cell": {"a": 9.216, "b": 5.114, "c": 6.188, "beta": 118.74}, "sites": [["Sr", "4i", 0.2085, 0, 0.69], ["Fe", "2a", 0, 0, 0], ["B", "4i", 0.4449, 0, 0.2406], ["O", "4i", 0.2786, 0, 0.161], ["O", "8j", 0.0319, 0.2678, 0.2785]], "relaxed_in": "r²SCAN+U (U = 2.5 eV on Fe)", "starting_structure": "a calculated one from the Alexandria database"}, "ground_state": {"method": "r²SCAN+U", "program": "dft", "energy_above_hull_meV_per_atom": 0, "magnetic_order": "antiferromagnetic"}, "notes_on_the_results": {"notes": ["In the calculated order, spins are opposed in all of the Fe–Fe pairs at 5.11 Å and in half at 5.27 Å. The real crystal's pattern can be another.", "It isn't an altermagnet, since a translation takes one spin's atoms to the other's, which makes the two spins' bands the same at every k-point. None of the orders that were searched is one.", "The remaining notes are on the crystal's structure and ground state.", "The lowest calculated mixture of competing phases rests on the fitted energy of Fe, with which that metal's compounds are usually off by 0.1 eV for each of its atoms, and seldom by over 0.3. Alloys and other metal-rich compounds of Fe are left out in r²SCAN+U, and one of them might lower the mixture."]}}